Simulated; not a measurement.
{"formula": "KNa2CuO2", "space_group": "I4mm", "property": "surface energy and band edges", "of": {"face": "(1 1 2)", "terminations": ["O, with Cu at 0.90 Å beneath it as cut", "O, with K at 0.52 Å beneath it as cut"]}, "method": {"name": "r²SCAN on a slab", "program": "dft"}, "notes": ["The cut breaks 10.6 Na–O (2.26 to 2.45 Å) and 7.9 K–O (2.76 to 3.25 Å) bonds per nm², for the two new faces together.", "The slab's two sides differ, so its energy and stress are their means, and any pair of numbers is in the order of the terminations.", "The slab is bare and stoichiometric. A learned potential (PET-OMat) chose its cut.", "The remaining notes are on the crystal's structure and ground state.", "A real form can lie above another if it is made at high pressure or temperature. DFT can also misrank two forms, as r²SCAN puts rutile above anatase, and hcp Co above bcc.", "r²SCAN binds monovalent Cu in oxides too weakly against divalent Cu and the metal, by about 0.1 eV for each Cu atom in our test against measurement. So it makes Cu₂O unstable against CuO and Cu, though the real one is stable.", "r²SCAN puts Cu's and Ag's filled d levels too high, so such a compound's gap is typically 0.8 to 1.5 eV too narrow, and can close."], "caution": "Some of these results are doubtful; see the notes after them.", "structure": {"cell": {"a": 4.355, "c": 10.601}, "sites": [["K", "2a", 0, 0, 0], ["Na", "4b", 0, 0.5, 0.2035], ["Cu", "2a", 0, 0, 0.4288], ["O", "2a", 0, 0, 0.2606], ["O", "2a", 0, 0, 0.5978]], "relaxed_in": "r²SCAN", "starting_structure": "a calculated one from the Materials Project", "slab": {"atoms": 84, "thickness_A": 18.6, "surface_cell": {"a": 6.13, "b": 12.32, "gamma": 90.0}}}, "values": {"mean_surface_energy_J_per_m2": null, "ionisation_energy_eV": null, "electron_affinity_eV": null}, "ground_state": {"method": "r²SCAN", "program": "dft", "energy_above_hull_meV_per_atom": 7, "magnetic_order": "none"}, "notes_on_the_results": {"notes": ["Those differ slightly, which adds to the error of any difference between the runs, and can by itself fail a check.", "As cut, the slab has an electric field inside, from a polar cut or from charge that passes between its sides, and it wasn't relaxed. Another termination of this face needn't have one. Such a field tilts a slab's levels, and makes its energy depend on its thickness. So its figures are unreliable, and none is given as a value.", "The remaining notes are on the crystal's structure and ground state.", "The crystal lies 7 meV per atom above another structure of this formula, one from Alexandria in space group Pnnm."], "on_the_method": {"known_error": "None applies, since it gives no value."}}, "run_times": {"this_property": ["The learned potential PET-OMat, first guess at the structure, which DFT may not use (6 atoms): 7 s on 4 vCPUs (Intel Xeon).", "The learned potential PET-OMat, screening and relaxations of candidate slabs, 4 runs (at most 128 atoms): from 35 s (1 face) to 4.3 min (12 faces) on 16 vCPUs (Intel Xeon), summing to 7.0 min.", "r²SCAN relaxation in a fixed cell, 4 runs (cell with vacuum, 5 steps): from 16 s (30 atoms, 8 k-points) to 2.5 min (84 atoms, 12 k-points) on 16 vCPUs (Intel Xeon), summing to 4.2 min.", "r²SCAN single point, 8 runs: from 5 s (6 atoms, 120 k-points) to 93 s (6 atoms, 2,873 k-points) on 4 vCPUs, summing to 3.8 min.", "r²SCAN single point, 10 runs: from 27 s (48 atoms, 10 k-points, cell with vacuum) to 3.6 min (84 atoms, 45 k-points, cell with vacuum) on 16 vCPUs (Intel Xeon), summing to 14 min.", "r²SCAN single point with band energies, 2 runs (cell with vacuum): 62 s (48 atoms, 10 k-points, bands at 21 k-points) and 2.6 min (84 atoms, 15 k-points, bands at 14 k-points) on 16 vCPUs (Intel Xeon).", "r²SCAN single point with band energies, 2 runs (6 atoms, bands at 1 k-point): 4 s (147 k-points) and 5 s (75 k-points) on 4 vCPUs.", "HSE06 single point with band energies (6 atoms, 147 k-points, bands at 1 k-point): 17 s on 16 vCPUs (Intel Xeon).", "HSE06 single point, 2 runs (6 k-points, cell with vacuum): 66 s (30 atoms) and 2.6 min (60 atoms) on 16 vCPUs (Intel Xeon).", "r²SCAN single point, 2 runs (72 atoms, cell with vacuum): 6.5 min (12 k-points) and 22 min (63 k-points) on 16 vCPUs (Intel Xeon).", "Together these used 17 vCPU-hours.", "These runs were for 5 cuts of its faces together."]}}